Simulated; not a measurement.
{"material": "amorphous SiO₂/largely crystalline HfO₂ with an oxide layer of 75% Sn and 25% W", "family": "dipole layers between amorphous silica and largely crystalline hafnia", "design": {"dopant": "Sn", "codopant": "W", "share": 25}, "added_cations_1e14_per_cm2": {"Sn": 5.44, "W": 1.81}, "method": "Learned potentials made this structure. NEP89 quenched the two films, and PET-MAD relaxed them, and then, with every mass set to 25 u, melted the middle of the stack at 5000 K, held it at 3200 K for 4.5 ps, cooled it to 1400 K in 9 ps and then to 100 K, and relaxed it. r²SCAN at 500 eV (PAW, Γ point, dipole correction) then relaxed it for up to 12 steps, towards 0.12 eV/Å. Atoms tagged 0 stayed where the potentials put them, and those tagged 2 moved as one body. The undoped stacks' and crystalline oxides' values were calculated beforehand in the DFT code, with the same PAW files. A threshold shift is the vacuum step of a blank, which is the same stack with a layer of HfO₂, less this stack's.", "check_against_measurements": "This method missed its check: for six elements, differences between mean shifts were 0.32 V off, where 0.25 was allowed and predicting no change gives 0.44. That supports a large change's direction, and not its size. The other quantities are unchecked. No measured shift was compared for Sn. No measured shift was compared for W.", "limits": "There is no silicon channel, gate metal or fixed charge, and the layer was put at the interface by hand. The potentials have no explicit long-range electrostatics. PET-MAD's energies favour large dipoles more than r²SCAN's do, so it probably exaggerates differences between layers. The slab's free faces can set its gap. The melt's height is fixed by an assumed volume for each oxide, which the added thickness mostly repeats.", "note": "This is one small glass. Its step scatters from glass to glass by 0.6 to 1.2 V, depending on the layer, so only the mean of many is a prediction. A state's shares are as the DFT code divides it among the atoms, and another division would give other shares.", "zero_of_the_shifts": "The blank only adds HfO₂ to HfO₂, which should shift nothing, yet its vacuum step lies 0.26 ± 0.05 V from that of the stack with no layer, for an unknown cause. So the zero of these shifts is unsure by about that much, and those from the blank were mostly more negative than the measured ones. This layer's mean shift is negative from the blank and positive from the stack with no layer, so the calculation doesn't show which way it moves a threshold.", "threshold_shift_of_all_cells_V": {"mean": -0.111, "standard_error": 0.076, "cells": 116, "mean_from_the_stack_with_no_layer": 0.153}, "r2SCAN": {"vacuum_step_hafnia_less_silica_eV": -2.186, "slab_gap_eV": 2.63, "highest_filled_state_shares": {"O": 0.96, "Si": 0.03, "Hf": 0.0, "Sn": 0.01, "W": 0.0}, "lowest_empty_state_shares": {"O": 0.51, "Si": 0.04, "Hf": 0.01, "Sn": 0.35, "W": 0.08}, "threshold_shift_V": 0.768, "largest_force_left_eV_per_angstrom": 0.072, "dopants": {"Sn": {"effective_coordination_number": 4.66, "oxygen_bond_angstrom": 2.002, "share_of_its_oxygens_on_Si": 0.59, "share_of_its_oxygens_on_Hf": 0.3}, "W": {"effective_coordination_number": 4.18, "oxygen_bond_angstrom": 1.806, "share_of_its_oxygens_on_Si": 0.0, "share_of_its_oxygens_on_Hf": 0.67}}, "Si_O_Si_bridges": 39, "oxygens_on_one_Si": 18, "O_O_bonds": 0}, "structure_from_the_learned_potentials": {"cell_angstrom": [10.5, 10.5, 30.0], "elements": "O O O O O O Si O O O O O Si Si O O Si O O Si O O Si Si O O O Si O Si Si O O O O O Si O O O Si O O Si Si Si O Si Si Si Si Si O O Si Si O O O O O Si O O Si O O O O O O O Hf O Hf Hf O Hf Hf Hf O Hf O O O O O O O Hf Hf O Hf Hf O O O O Hf O O O Hf O O O O Hf O O O O O Hf O O O Hf Hf Hf O Hf O O O Hf Hf O O O O O O O O O O Hf Hf O O O Hf O Sn W O O Sn O O O O O O O Sn O O O O O O Sn O Sn W O Sn O", "tags": "11011101000011110100001111110101011001101010001011111001111110011000000121112121222212212121211121221121211211122111211112222122112212222121112211111111111111111111111111", "positions_angstrom": [[10.456, 6.234, 11.664], [0.491, 0.873, 12.736], [5.738, 10.232, 6.402], [6.724, 9.162, 13.616], [6.618, 10.391, 17.626], [4.288, 1.426, 10.78], [6.43, 6.566, 7.63], [9.705, 9.715, 14.519], [1.25, 0.537, 7.515], [0.655, 1.933, 5.395], [3.642, 8.702, 6.84], [6.142, 5.999, 9.152], [8.829, 6.238, 11.253], [5.425, 4.521, 9.797], [10.073, 1.319, 9.217], [3.616, 9.372, 10.93], [0.728, 7.141, 8.031], [2.306, 2.049, 9.417], [9.621, 7.134, 5.485], [8.644, 1.46, 8.37], [10.139, 5.967, 7.789], [3.02, 0.403, 5.722], [5.675, 10.199, 14.275], [6.759, 5.226, 13.48], [8.396, 7.66, 10.659], [9.148, 2.798, 11.449], [8.791, 10.03, 12.019], [7.542, 4.599, 16.145], [0.461, 9.756, 5.29], [4.071, 7.824, 10.695], [0.999, 1.764, 8.552], [4.791, 3.187, 8.899], [2.16, 6.698, 7.379], [0.936, 7.535, 9.611], [8.753, 5.017, 10.194], [4.944, 6.432, 6.916], [1.363, 0.512, 5.899], [7.846, 2.608, 9.154], [10.066, 7.376, 15.393], [7.773, 0.113, 8.143], [3.939, 1.791, 9.255], [8.379, 9.39, 5.973], [6.559, 3.909, 10.81], [7.14, 9.61, 7.03], [4.124, 10.233, 6.78], [3.674, 7.267, 7.551], [4.167, 4.999, 10.638], [10.28, 2.947, 6.38], [9.547, 0.221, 13.222], [9.209, 8.746, 15.739], [8.745, 3.099, 13.905], [8.11, 3.54, 10.445], [2.251, 8.249, 15.449], [0.056, 8.493, 7.436], [9.87, 8.713, 5.983], [4.678, 0.018, 11.457], [10.173, 3.809, 13.616], [2.73, 6.942, 11.383], [6.309, 1.081, 14.894], [7.829, 6.065, 12.558], [8.795, 1.512, 13.915], [9.252, 5.818, 6.432], [8.962, 2.128, 6.918], [5.455, 7.58, 11.442], [1.092, 7.343, 11.199], [9.746, 4.379, 5.789], [3.961, 7.389, 9.146], [6.796, 8.162, 7.694], [7.65, 5.815, 6.838], [4.055, 0.388, 8.273], [0.745, 3.134, 7.695], [0.03, 1.593, 18.735], [5.169, 6.629, 23.18], [7.408, 9.954, 19.971], [5.429, 0.234, 19.53], [1.66, 5.53, 19.303], [5.168, 2.745, 24.654], [6.706, 8.155, 20.573], [3.418, 4.041, 24.284], [9.974, 3.105, 17.224], [1.669, 2.746, 24.656], [6.92, 9.292, 24.281], [10.419, 0.262, 22.895], [6.918, 2.791, 22.699], [5.214, 1.615, 21.116], [5.171, 7.997, 24.651], [5.168, 10.438, 24.706], [5.1, 9.489, 21.136], [3.417, 2.79, 22.699], [3.498, 2.891, 20.533], [3.419, 9.292, 24.281], [8.352, 4.352, 20.284], [6.916, 4.041, 24.284], [10.422, 2.846, 20.536], [9.509, 9.53, 17.159], [3.09, 6.931, 19.006], [3.419, 0.263, 22.892], [4.259, 1.86, 16.778], [8.667, 6.628, 23.181], [10.422, 8.042, 22.695], [10.449, 6.758, 19.152], [8.705, 1.827, 20.951], [10.419, 9.289, 24.282], [1.478, 1.54, 20.967], [3.42, 5.514, 22.894], [5.071, 4.062, 20.453], [10.182, 9.791, 19.728], [1.668, 6.627, 23.179], [0.931, 8.434, 12.4], [1.322, 2.726, 16.454], [1.944, 9.289, 20.681], [8.669, 7.996, 24.652], [8.668, 10.438, 24.71], [6.781, 3.063, 20.592], [3.451, 1.122, 19.296], [2.119, 5.826, 13.804], [10.42, 2.789, 22.701], [6.01, 8.478, 16.973], [0.124, 8.116, 20.665], [1.6, 0.181, 19.311], [5.178, 5.29, 13.292], [5.17, 1.378, 23.181], [3.42, 8.041, 22.697], [1.668, 5.187, 24.707], [5.168, 5.187, 24.708], [8.733, 0.17, 18.558], [1.669, 1.378, 23.183], [8.67, 2.747, 24.656], [7.69, 8.27, 15.992], [3.563, 4.33, 15.652], [8.665, 5.187, 24.71], [6.917, 5.514, 22.894], [1.688, 6.775, 21.059], [6.922, 8.042, 22.696], [1.668, 7.996, 24.65], [6.921, 0.266, 22.893], [1.67, 10.437, 24.709], [3.66, 8.1, 20.574], [10.418, 4.041, 24.285], [7.113, 5.682, 15.047], [5.189, 6.855, 21.076], [8.716, 3.578, 15.524], [8.671, 1.379, 23.184], [10.416, 5.514, 22.896], [0.557, 2.759, 12.217], [2.709, 7.625, 17.088], [6.437, 2.004, 18.916], [2.198, 9.208, 17.958], [6.41, 1.737, 16.734], [6.304, 3.719, 16.631], [3.022, 3.918, 18.496], [1.774, 4.072, 20.725], [7.331, 3.691, 13.41], [8.65, 7.211, 20.977], [5.032, 9.44, 15.572], [7.154, 7.237, 18.742], [8.605, 5.954, 19.16], [6.149, 10.235, 10.859], [4.998, 8.796, 18.872], [1.684, 6.149, 17.153], [8.482, 1.781, 17.284], [4.401, 7.161, 16.756], [4.616, 0.117, 13.087], [1.042, 7.416, 14.104], [8.56, 4.966, 17.389], [3.386, 5.13, 12.441], [3.08, 3.195, 16.805], [2.326, 3.478, 12.031], [7.186, 8.826, 11.72], [0.058, 4.14, 18.831]]}, "structure_after_r2SCAN": {"cell_angstrom": [10.5, 10.5, 30.0], "elements": "O O O O O O Si O O O O O Si Si O O Si O O Si O O Si Si O O O Si O Si Si O O O O O Si O O O Si O O Si Si Si O Si Si Si Si Si O O Si Si O O O O O Si O O Si O O O O O O O Hf O Hf Hf O Hf Hf Hf O Hf O O O O O O O Hf Hf O Hf Hf O O O O Hf O O O Hf O O O O Hf O O O O O Hf O O O Hf Hf Hf O Hf O O O Hf Hf O O O O O O O O O O Hf Hf O O O Hf O Sn W O O Sn O O O O O O O Sn O O O O O O Sn O Sn W O Sn O", "tags": "11011101000011110100001111110101011001101010001011111001111110011000000121112121222212212121211121221121211211122111211112222122112212222121112211111111111111111111111111", "positions_angstrom": [[10.409, 6.181, 11.686], [0.43, 0.74, 12.763], [5.738, 10.232, 6.402], [6.73, 9.09, 13.6], [6.47, 10.112, 17.649], [4.294, 1.395, 10.778], [6.43, 6.566, 7.63], [9.628, 9.512, 14.498], [1.25, 0.537, 7.515], [0.655, 1.933, 5.395], [3.642, 8.702, 6.84], [6.142, 5.999, 9.152], [8.782, 6.124, 11.272], [5.409, 4.512, 9.777], [10.071, 1.338, 9.224], [3.572, 9.342, 10.929], [0.728, 7.141, 8.031], [2.311, 2.039, 9.411], [9.621, 7.134, 5.485], [8.644, 1.46, 8.37], [10.139, 5.967, 7.789], [3.02, 0.403, 5.722], [5.631, 10.062, 14.268], [6.699, 5.029, 13.464], [8.291, 7.508, 10.654], [9.064, 2.706, 11.485], [8.808, 9.815, 11.955], [7.428, 4.327, 16.148], [0.461, 9.756, 5.29], [4.016, 7.789, 10.704], [0.999, 1.764, 8.552], [4.797, 3.169, 8.887], [2.16, 6.698, 7.379], [0.89, 7.512, 9.623], [8.772, 4.912, 10.2], [4.944, 6.432, 6.916], [1.363, 0.512, 5.899], [7.804, 2.569, 9.156], [9.933, 7.154, 15.338], [7.773, 0.113, 8.143], [3.94, 1.778, 9.253], [8.379, 9.39, 5.973], [6.523, 3.896, 10.809], [7.14, 9.61, 7.03], [4.124, 10.233, 6.78], [3.674, 7.267, 7.551], [4.124, 4.97, 10.597], [10.28, 2.947, 6.38], [9.497, 0.022, 13.192], [9.087, 8.528, 15.696], [8.628, 2.848, 13.898], [8.063, 3.474, 10.457], [2.092, 8.014, 15.511], [0.056, 8.493, 7.436], [9.87, 8.713, 5.983], [4.654, -0.029, 11.443], [10.077, 3.561, 13.71], [2.682, 6.892, 11.37], [6.232, 0.913, 14.974], [7.802, 5.878, 12.582], [8.644, 1.263, 13.838], [9.252, 5.818, 6.432], [8.962, 2.128, 6.918], [5.384, 7.523, 11.48], [1.043, 7.296, 11.203], [9.746, 4.379, 5.789], [3.961, 7.389, 9.146], [6.796, 8.162, 7.694], [7.65, 5.815, 6.838], [4.055, 0.388, 8.273], [0.745, 3.134, 7.695], [-0.09, 1.262, 18.757], [5.008, 6.264, 23.199], [7.247, 9.631, 19.989], [5.26, -0.1, 19.539], [1.521, 5.192, 19.32], [5.007, 2.38, 24.672], [6.558, 7.818, 20.574], [3.257, 3.676, 24.302], [9.836, 2.808, 17.24], [1.508, 2.38, 24.675], [6.759, 8.927, 24.3], [10.258, -0.103, 22.914], [6.757, 2.426, 22.718], [5.058, 1.26, 21.14], [5.01, 7.632, 24.67], [5.007, 10.072, 24.724], [4.942, 9.147, 21.144], [3.255, 2.425, 22.717], [3.343, 2.542, 20.561], [3.258, 8.926, 24.3], [8.115, 4.052, 20.249], [6.755, 3.676, 24.302], [10.287, 2.478, 20.547], [9.381, 9.309, 17.124], [2.947, 6.59, 19.021], [3.258, -0.102, 22.91], [4.118, 1.571, 16.804], [8.505, 6.262, 23.2], [10.261, 7.676, 22.714], [10.31, 6.44, 19.156], [8.545, 1.499, 20.953], [10.258, 8.924, 24.301], [1.325, 1.174, 21.005], [3.259, 5.149, 22.913], [4.893, 3.73, 20.556], [10.024, 9.437, 19.733], [1.507, 6.262, 23.198], [0.896, 8.354, 12.438], [1.179, 2.434, 16.48], [1.781, 8.935, 20.709], [8.508, 7.631, 24.671], [8.507, 10.073, 24.729], [6.608, 2.747, 20.623], [3.284, 0.788, 19.313], [2.099, 5.714, 13.792], [10.258, 2.424, 22.72], [5.876, 8.227, 16.925], [-0.022, 7.773, 20.686], [1.449, -0.172, 19.33], [5.12, 5.129, 13.258], [5.009, 1.013, 23.2], [3.259, 7.675, 22.715], [1.507, 4.822, 24.725], [5.007, 4.822, 24.727], [8.588, -0.145, 18.586], [1.507, 1.012, 23.202], [8.509, 2.381, 24.675], [7.568, 8.043, 15.962], [3.415, 4.043, 15.678], [8.504, 4.822, 24.728], [6.756, 5.148, 22.912], [1.523, 6.411, 21.077], [6.761, 7.677, 22.714], [1.507, 7.63, 24.669], [6.76, -0.1, 22.912], [1.508, 10.071, 24.728], [3.51, 7.761, 20.584], [10.256, 3.676, 24.304], [7.03, 5.424, 15.057], [5.038, 6.525, 21.088], [8.538, 3.227, 15.548], [8.509, 1.013, 23.203], [10.255, 5.148, 22.914], [0.471, 2.627, 12.235], [2.574, 7.298, 17.104], [6.184, 1.725, 18.936], [2.077, 8.865, 18.017], [6.261, 1.518, 16.821], [6.183, 3.505, 16.714], [2.899, 3.612, 18.531], [1.618, 3.715, 20.744], [7.237, 3.486, 13.397], [8.495, 6.853, 20.988], [4.961, 9.214, 15.508], [7.037, 6.943, 18.73], [8.467, 5.641, 19.139], [6.12, 10.158, 10.845], [4.863, 8.47, 18.876], [1.558, 5.813, 17.161], [8.312, 1.538, 17.42], [4.273, 6.892, 16.734], [4.605, 0.036, 13.077], [0.934, 7.241, 14.084], [8.494, 4.702, 17.356], [3.328, 5.044, 12.389], [2.935, 2.904, 16.83], [2.195, 3.434, 11.984], [7.127, 8.724, 11.696], [-0.118, 3.818, 18.879]]}, "run_times": ["melt and quench of 2 cells with the learned potential PET-MAD, 64 runs (170 atoms): 2,104 to 5,144 s each on 4 vCPUs (AMD EPYC, Intel Xeon).", "r²SCAN relaxation, 128 runs (170 atoms): 124 to 938 s each on 16 vCPUs (AMD EPYC, Intel Xeon).", "HSE06 single point, 3 runs (170 atoms): 432 to 1,078 s each on 16 vCPUs (AMD EPYC, Intel Xeon)."]}